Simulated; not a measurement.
{"formula": "Sc3Pd2Al9", "space_group": "Immm", "property": "relaxed structure and formation energy", "method": {"name": "r²SCAN", "program": "dft", "known_error": "On alloys and other crystals with few anions or none in our tests, it missed measured formation enthalpies by 0.05 eV per atom and volumes by 1.5% on average. Its competing phases and elements may have used any of our builds. Put on one zero, their energies agreed within 0.13 meV per atom in nine of ten, but about one magnetic run in fifty ended in another state."}, "notes": ["A learned potential took the relaxation's first steps, and DFT finished it. No distortion of lower symmetry was looked for, except any that an order of spins or orbitals brings, so the crystal may be unstable against one.", "The hull is built from a list of measured and predicted phases of these elements, in the same method. Most of those were relaxed by a learned potential and then loosely by DFT, which in a few left the potential's cell as it was.", "In our tests the cohesive energies of 22 transition metals missed by 0.4 eV per atom on average, and a compound carries its elements' errors in proportion.", "The states at the Fermi level are averaged over about 0.1 eV.", "A label such as Sc1 counts that element's sites, in the structure's order.", "The formation energy is relative to hcp Sc (ferromagnetic in r²SCAN, unlike the real metal; the moments lower that metal by about 40 meV per Sc atom), fcc Pd (ferromagnetic in r²SCAN, unlike the real metal; the moments lower that metal by about 10 meV per Pd atom) and fcc Al.", "Our list of phases has no other structure of this formula, so none was compared."], "values": {"formation_energy_eV_per_atom": -0.588, "energy_above_hull_meV_per_atom": 58, "cohesive_energy_eV_per_atom": 4.35, "band_gap_eV": 0.0, "states_at_fermi_level_per_eV_per_atom": 0.41, "unenhanced_sommerfeld_coefficient_mJ_per_K2_per_mol_of_atoms": 0.97, "density_g_per_cm3": 4.08, "volume_Å3_per_atom": 17.18, "magnetic_order": "none", "dimensions_of_bonding": 3, "is_polar": false, "nearest_neighbours_Å": {"Pd–Al": 2.53, "Al–Al": 2.54, "Sc–Al": 3.0}, "neighbours": {"Sc1": "12 Al (8 at 3.00 and 4 at 3.22 Å) and 2 Sc at 3.46 Å", "Sc2": "12 Al at 3.00 to 3.31 Å, 2 Pd at 3.02 Å and 1 Sc at 3.46 Å", "Pd": "8 Al (2 at 2.53, 4 at 2.69 and 2 at 2.70 Å) and 2 Sc at 3.02 Å", "Al1": "4 Al at 2.64 Å, 4 Pd at 2.70 Å and 4 Sc at 3.25 Å", "Al2": "4 Al (2 at 2.58, 1 at 2.64 and 1 at 2.69 Å), 2 Pd at 2.69 Å and 4 Sc (2 at 3.05, 1 at 3.22 and 1 at 3.31 Å) [1 more Al at 3.31 Å]", "Al3": "1 Pd at 2.53 Å, 4 Al (1 at 2.54, 2 at 2.58 and 1 at 2.69 Å) and 4 Sc at 3.00 Å"}, "shortest_distances_of_other_pairs_Å": {"Pd–Pd": 3.42}, "lowest_mixture_of_other_formulas": [{"formula": "ScAl3", "space_group": "Pm-3m", "share_of_atoms": 0.422, "formation_energy_eV_per_atom": -0.481, "structure_is_from": "the Materials Project"}, {"formula": "ScPdAl2", "space_group": "Cmcm", "share_of_atoms": 0.327, "formation_energy_eV_per_atom": -0.809, "structure_is_by_analogy": true}, {"formula": "Sc4Pd9Al24", "space_group": "P-1", "share_of_atoms": 0.252, "formation_energy_eV_per_atom": -0.713, "structure_is_by_analogy": true}], "energy_above_that_mixture_meV_per_atom": 58}, "structure": {"cell": {"a": 4.185, "b": 9.652, "c": 11.908}, "sites": [["Sc", "2a", 0, 0, 0], ["Sc", "4i", 0, 0, 0.2909], ["Pd", "4h", 0, 0.1772, 0.5], ["Al", "2d", 0.5, 0, 0.5], ["Al", "8l", 0, 0.2869, 0.1388], ["Al", "8l", 0, 0.3685, 0.3548]], "relaxed_in": "r²SCAN", "before_relaxation": {"source": "a calculated one from the Alexandria database", "space_group": "Immm", "cell": {"a": 4.187, "b": 9.768, "c": 11.942}, "sites": [["Sc", "2a", 0, 0, 0], ["Sc", "4i", 0, 0, 0.2913], ["Pd", "4h", 0, 0.1776, 0.5], ["Al", "2d", 0.5, 0, 0.5], ["Al", "8l", 0, 0.2875, 0.1394], ["Al", "8l", 0, 0.3696, 0.3552]]}}, "notes_on_the_results": {"notes": ["No lower state came from starting with parallel or opposed spins."]}, "run_times": {"relaxation_and_ground_state": ["The learned potential PET-MAD, first guess at the structure, which DFT may not use (14 atoms): 14 s on 4 vCPUs (AMD EPYC).", "r²SCAN single point, 9 runs (14 atoms): from 9 s (144 k-points, light settings) to 23 s (135 k-points, spin-polarised, light settings) on 4 vCPUs (AMD EPYC), summing to 2.2 min.", "r²SCAN single point, 4 runs: from 8 s (14 atoms, 375 k-points) to 17 s (28 atoms, 90 k-points, spin-polarised, light settings) on 16 vCPUs (AMD EPYC), summing to 50 s.", "r²SCAN relaxation (14 atoms, 160 k-points, 6 steps): 10 s on 16 vCPUs (AMD EPYC).", "r²SCAN single point with band energies (14 atoms, 192 k-points, bands at 166 k-points): 9 s on 16 vCPUs (AMD EPYC).", "Together these used 28 vCPU-minutes."]}}